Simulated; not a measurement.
{"formula": "Sr2RuIrIn4", "space_group": "Amm2", "property": "relaxed structure and formation energy", "method": {"name": "r²SCAN", "program": "dft", "known_error": "On alloys and other crystals with few anions or none in our tests, it missed measured formation enthalpies by 0.05 eV per atom and volumes by 1.5% on average. Its competing phases and elements may have used any of our builds. Put on one zero, their energies agreed within 0.13 meV per atom in nine of ten, but about one magnetic run in fifty ended in another state."}, "notes": ["A learned potential took the relaxation's first steps, and DFT finished it. No distortion of lower symmetry was looked for, except any that an order of spins or orbitals brings, so the crystal may be unstable against one.", "The values with spin–orbit coupling rest on a further run, with no atom moved. All the others leave it out.", "The hull is built from a list of measured and predicted phases of these elements, in the same method. Most of those were relaxed by a learned potential and then loosely by DFT, which in a few left the potential's cell as it was.", "In our tests the cohesive energies of 22 transition metals missed by 0.4 eV per atom on average, and a compound carries its elements' errors in proportion.", "The states at the Fermi level are averaged over about 0.1 eV.", "A label such as Sr1 counts that element's sites, in the structure's order.", "Our list of phases has no other structure of this formula, so none was compared."], "structure": {"cell": {"a": 8.019, "b": 4.326, "c": 11.221}, "sites": [["Sr", "2a", 0, 0, 0], ["Sr", "2b", 0.5, 0, 0.1167], ["Ru", "2a", 0, 0, 0.2754], ["Ir", "2b", 0.5, 0, 0.8394], ["In", "4c", 0.1954, 0, 0.7137], ["In", "4c", 0.3024, 0, 0.3995]], "relaxed_in": "r²SCAN", "before_relaxation": {"source": "a calculated one from the Open Quantum Materials Database", "space_group": "Amm2", "cell": {"a": 8.066, "b": 4.366, "c": 11.172}, "sites": [["Sr", "2a", 0, 0, 0], ["Sr", "2b", 0.5, 0, 0.1222], ["Ru", "2a", 0, 0, 0.2774], ["Ir", "2b", 0.5, 0, 0.8429], ["In", "4c", 0.1959, 0, 0.713], ["In", "4c", 0.3018, 0, 0.4061]]}}, "values": {"formation_energy_eV_per_atom": -0.391, "energy_above_hull_meV_per_atom": 105, "cohesive_energy_eV_per_atom": 3.72, "band_gap_eV": 0.0, "states_at_fermi_level_per_eV_per_atom": 0.56, "unenhanced_sommerfeld_coefficient_mJ_per_K2_per_mol_of_atoms": 1.31, "density_g_per_cm3": 7.92, "volume_Å3_per_atom": 24.33, "magnetic_order": "none", "formation_energy_with_spin_orbit_eV_per_atom": -0.388, "band_gap_with_spin_orbit_eV": 0.0, "states_at_fermi_level_with_spin_orbit_per_eV_per_atom": 0.57, "dimensions_of_bonding": 3, "is_polar": true, "nearest_neighbours_Å": {"Ir–In": 2.76, "Ru–In": 2.76, "Sr–Ru": 3.09, "Sr–Ir": 3.11}, "neighbours": {"Sr1": "3 Ru (1 at 3.09 and 2 at 3.32 Å) and 10 In (4 at 3.44, 2 at 3.57 and 4 at 3.59 Å)", "Sr2": "3 Ir (1 at 3.11 and 2 at 3.31 Å) and 10 In (4 at 3.44, 2 at 3.55 and 4 at 3.62 Å)", "Ru": "6 In (4 at 2.76 and 2 at 2.80 Å) and 3 Sr (1 at 3.09 and 2 at 3.32 Å)", "Ir": "6 In (4 at 2.76 and 2 at 2.82 Å) and 3 Sr (1 at 3.11 and 2 at 3.31 Å)", "In1": "2 Ru at 2.76 Å, 1 Ir at 2.82 Å, 3 In (2 at 3.12 and 1 at 3.13 Å) and 5 Sr (2 at 3.44, 1 at 3.57 and 2 at 3.59 Å)", "In2": "2 Ir at 2.76 Å, 1 Ru at 2.80 Å, 3 In (2 at 3.12 and 1 at 3.17 Å) and 5 Sr (2 at 3.44, 1 at 3.55 and 2 at 3.62 Å)"}, "lowest_mixture_of_other_formulas": [{"formula": "SrIrIn2", "space_group": "Cmcm", "share_of_atoms": 0.5, "formation_energy_eV_per_atom": -0.525, "structure_is_from": "the Materials Project"}, {"formula": "SrIn2", "space_group": "P6_3/mmc", "share_of_atoms": 0.375, "formation_energy_eV_per_atom": -0.621, "structure_is_from": "the Materials Project"}, {"formula": "Ru", "share_of_atoms": 0.125}], "energy_above_that_mixture_meV_per_atom": 105}, "notes_on_the_results": {"notes": ["The formation energy is relative to fcc Sr (ferromagnetic in r²SCAN, unlike the real metal; the moments lower that metal by about 8 meV per Sr atom), hcp Ru, fcc Ir and tetragonal In.", "No lower state came from starting with parallel or opposed spins."]}, "run_times": {"relaxation_and_ground_state": ["The learned potential PET-MAD, first guess at the structure, which DFT may not use (8 atoms): 10 s on 4 vCPUs (Intel Xeon).", "r²SCAN single point, 5 runs (8 atoms): from 15 s (192 k-points, light settings) to 51 s (432 k-points) on 4 vCPUs (Intel Xeon), summing to 2.8 min.", "r²SCAN single point, 4 runs (16 atoms, 96 k-points, spin-polarised, light settings): 16 s each on 16 vCPUs (AMD EPYC), summing to 64 s.", "r²SCAN relaxation, 2 runs (8 atoms): 16 s (432 k-points, 6 steps) and 24 s (240 k-points, 7 steps) on 16 vCPUs.", "r²SCAN single point with band energies (8 atoms, 240 k-points, bands at 193 k-points): 15 s on 16 vCPUs (AMD EPYC).", "r²SCAN single point with density of states (8 atoms, 108 k-points, 864-point k-mesh for the density of states): 9 s on 16 vCPUs (AMD EPYC).", "r²SCAN+SOC single point with density of states (8 atoms, 108 k-points, 864-point k-mesh for the density of states): 76 s on 16 vCPUs (Intel Xeon).", "Together these used 66 vCPU-minutes."]}}